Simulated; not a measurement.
{"formula": "Pa6CBr15", "space_group": "Im-3m", "property": "magnetic ground state among collinear orders", "method": {"name": "r²SCAN+rVV10", "program": "dft", "known_error": "On compounds of Ce, Yb and the actinides in our tests, it told rightly whether a magnet has a net moment or is an antiferromagnet in 29 of 41, and gave moments to 30 of 43 that have no magnetic order. Its competing phases and elements may have used any of our builds. Put on one zero, their energies agreed within 0.13 meV per atom in nine of ten, but about one magnetic run in fifty ended in another state."}, "notes": ["The moments are spins alone, and a site's is that within a sphere whose radius is about 0.4 of its atom's shortest bond.", "Few compounds of Pa have been made, so a missing competing phase is likelier than usual.", "A partly filled 5f shell has several states in r²SCAN, and a calculation can end in one that is up to 0.1 eV per atom above the lowest, with another gap and another ranking of the magnetic orders.", "The moments on protactinium are the spins alone, without the orbital moment, which opposes the spin and is usually as large or larger. The real moments on protactinium, and their order, may be quite different, or they may vanish.", "The fillings of the 5f orbitals in these states weren't compared, so some of the difference between them may not be a coupling of the spins."], "caution": "Some of these results are doubtful; see the notes after them.", "values": {"magnetic_order": "ferrimagnetic", "kind_of_order_is_decided_in_this_method": false, "net_moment_μB_per_formula_unit": 3.0, "magnetisation_T": 0.052, "site_moments_μB": {"Pa": [0.8, -0.77], "C": -0.04}, "list_of_orders": [{"order": "spins opposed in 2/3 of the Pa–Pa pairs at 3.54 Å, none at 5.01 Å, none at 6.01 Å and 1/3 at 6.96 Å", "energy_meV_per_magnetic_atom": -62}, {"order": "the ground state's order (spins opposed in 2/3 of the Pa–Pa pairs at 3.54 Å, none at 5.01 Å, none at 6.01 Å and 2/3 at 6.96 Å)", "energy_meV_per_magnetic_atom": -62}, {"order": "spins opposed in 2/3 of the Pa–Pa pairs at 3.54 Å, none at 5.01 Å, 2/3 at 6.01 Å and half at 6.96 Å", "energy_meV_per_magnetic_atom": -61}, {"order": "spins opposed in 1/3 of the Pa–Pa pairs at 3.54 Å, 1/3 at 5.01 Å, 1/3 at 6.01 Å and 1/3 at 6.96 Å (0.6 μB on Pa)", "energy_meV_per_magnetic_atom": -53}, {"order": "spins opposed in 2/3 of the Pa–Pa pairs at 3.54 Å, 1/3 at 5.01 Å, all at 6.01 Å and half at 6.96 Å", "energy_meV_per_magnetic_atom": -47}, {"order": "parallel spins (0.6 μB on Pa)", "energy_meV_per_magnetic_atom": 0}]}, "structure": {"cell": {"a": 11.039}, "sites": [["Pa", "12e", 0.228, 0, 0], ["C", "2a", 0, 0, 0], ["Br", "6b", 0, 0.5, 0.5], ["Br", "24h", 0, 0.2568, 0.2568]], "relaxed_in": "r²SCAN+rVV10", "starting_structure": "a calculated one from the Alexandria database"}, "ground_state": {"method": "r²SCAN+rVV10", "program": "dft", "energy_above_hull_meV_per_atom": 83}, "notes_on_the_results": {"notes": ["By their coarse meshes of k-points, the list's energies can be several meV off.", "The magnetic order is undecided, since the lowest states are too close to rank with confidence. One of them has opposed spins and no net moment, and the values are for another. Spins are opposed in 2/3 of the Pa–Pa pairs at 3.56 Å and in none at 5.03 Å. The pairs that Br bridges at over 140° are Pa–Br–Pa at 6.01 Å (180°), all parallel.", "No state is clearly lower than this one, of those found from 14 collinear starts. The list's distances and energies, per Pa, are from rougher runs with fewer k-points, on the structure to which parallel spins first relaxed. With the two compared states relaxed and with the full k-points, this state lies 42 meV per Pa below parallel spins. The list leaves out further states, from −49 up. In the list, the states at −47 and 0 are metals.", "Parallel spins gain 18.6 meV per Pa when they are relaxed from the opposed order's symmetrised structure, with the net moment held at 7 μB in the primitive cell, instead of the 5.0 that they had reached freely. That shifts atoms by up to 0.05 Å, and the gain includes any tilts or other moves that come with it. The comparison of the orders is with that state.", "In its magnetic order, a distortion strains the crystal by up to 0.5% and shifts atoms by up to 0.05 Å, which is averaged out in the structure that is given.", "r²SCAN puts the filled 5f levels of protactinium too high and the empty ones too low, so the real gap may be much wider than r²SCAN's, as it was by 1.5 to 2 eV in our tests of three dioxides. Spin–orbit coupling, which is left out, splits the 5f bands of protactinium, and may change the band gap markedly.", "Its bands and formation energy have no values with spin–orbit coupling, since the further runs for that didn't find the crystal's gap again, even without the coupling.", "The sizes of their spin moments in μB with the coupling, and in brackets without it, are: Pa 0.33 to 0.66 (0.51 to 0.77), net 2.77 (3.00) per formula unit."]}}